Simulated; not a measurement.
{"material": "amorphous Hf₄₀Zr₃₆Al₂₄ oxide", "family": "amorphous high-κ oxides", "design": {"base": "Al", "second": "Zr", "second_percent": 36, "third": "Hf", "third_percent": 40, "fourth": null, "fourth_percent": 0, "nitrogen": 0}, "nominal_atomic_percent": {"Al": 8.33, "Hf": 13.89, "O": 65.28, "Zr": 12.5}, "method": "One cell of this glass, which learned potentials quenched from the melt and DFT then relaxed. One cell's values scatter about the glass's. Springs kept the hot anions from pairing. So fast a quench leaves more disorder than a real glass has, and the composition may really crystallise or unmix. VASP then calculated the cells in r²SCAN+rVV10 at one k-point, without spin. A cell counts as relaxed if no force is over 0.15 eV/Å. A learned potential proposes how the ions follow a strain or a field, and directions in which it slides are pinned. That can leave one cell's modulus a fifth too high. The moduli are Voigt's averages, an upper bound. Neighbours are counted within 1.32 times the cation's usual distance to its three nearest anions, and their means are over the cations. The mean bond length averages each kind of bond's median. The formation energy is from the elements' crystals and molecules, whose runs had their own cutoff and k-meshes, with no correction. The electrons' responses are plain r²SCAN's. The spectrum is of independent electrons on a finer mesh, with the empty bands raised by HSE06's shift. Tauc's line is fitted where α is 30,000 to 200,000 per cm, and no gap is given where it ends well below the cells' lowest transitions. The index is at 633 nm, from ε∞ in a finite field, with that spectrum's dispersion.", "check_against_measurements": {"summary": "Against measurements on dense films and bulk glasses of oxides and oxynitrides, this method's mean error, and its root-mean-square error in a change, were: density 1% low and 5% (45 cases); Young's modulus 18% low and 21% (29 cases); index 1% high and 3% (34 cases); dielectric constant κ 3% low and 37% (76 cases); Tauc gap 13% low and 23% (31 cases, and 1 with no value). Over amorphous materials of all sorts, they were 1% high and 2% for 50 bond lengths, and 1% high and 13% for 53 coordination numbers. No formation energy or thermal conductivity was compared.", "properties": {"density": {"bar": "met", "least_change_taken_as_resolved": "12%"}, "Young's modulus": {"bar": "missed, with an error in a change of 21% (23% among films), against a bar of 11% and 64% for predicting no change", "least_change_taken_as_resolved": "26%"}, "refractive index": {"bar": "missed, with an error in a change of 4.1% among films, against a bar of 3.5% and 19% for predicting no change", "least_change_taken_as_resolved": "7%"}, "dielectric constant κ": {"bar": "missed, with an error in a change of 37% (45% among films), against a bar of 15% and 90% for predicting no change", "least_change_taken_as_resolved": "57%"}, "Tauc gap": {"bar": "missed, with an error in a change of 23%, against a bar of 9% and 39% for predicting no change", "least_change_taken_as_resolved": "26%"}, "mean bond length": {"bar": "missed, with an error in a change of 2.7% among films, against a bar of 2% and 22% for predicting no change", "least_change_taken_as_resolved": "4%"}, "mean coordination number": {"bar": "missed, with an error in a change of 13% (15% among films), against a bar of 10% and 69% for predicting no change", "least_change_taken_as_resolved": "17%"}}}, "known_limit": "In the comparison with measurements, five of nine films with much La or Zr had a calculated κ of 1.6 to 1.8 times the measured one, though two of LaLuO₃ had a third too little. So a rise in κ that comes from adding either may not be real.", "atoms_in_the_cell": {"Al": 8, "Hf": 14, "O": 64, "Zr": 12}, "density_g_per_cm3": 6.704, "mean_coordination": 5.941, "mean_bond_length_angstrom": 2.07, "formation_energy_ev_per_atom": -3.575, "failures": ["It gave no elastic constants. They came out unstable, which this method's noise can cause."], "structure_from_the_learned_potential": {"cubic_cell_side_angstrom": 10.627, "positions_angstrom": {"Al": [[0.841, 5.856, 9.752], [6.515, 2.38, 2.863], [9.342, 4.255, 6.217], [5.312, 1.347, 6.465], [3.023, 5.541, 7.573], [2.21, 3.047, 9.429], [8.203, 0.168, 1.263], [10.186, 2.244, 0.669]], "Hf": [[3.831, 8.37, 3.674], [6.797, 10.157, 4.132], [1.776, 5.359, 4.909], [6.403, 10.054, 8.874], [5.102, 8.184, 6.669], [8.359, 7.368, 8.953], [3.242, 8.755, 9.651], [7.418, 6.819, 5.104], [1.762, 8.284, 6.537], [0.308, 10.37, 9.355], [8.305, 2.099, 8.864], [10.201, 8.42, 3.95], [1.481, 6.756, 1.804], [5.176, 1.813, 10.326]], "O": [[4.921, 3.365, 3.326], [8.93, 3.533, 4.617], [7.196, 8.562, 10.159], [5.847, 8.207, 4.699], [0.683, 5.184, 0.719], [5.245, 1.102, 8.392], [6.531, 3.172, 9.539], [7.226, 5.764, 9.217], [9.902, 0.451, 0.637], [3.061, 4.397, 6.244], [3.096, 5.213, 1.674], [2.706, 10.204, 3.682], [10.332, 2.862, 2.341], [8.325, 5.716, 6.533], [10.182, 1.38, 8.686], [4.57, 5.046, 8.486], [3.47, 8.771, 5.667], [5.815, 6.273, 6.424], [7.257, 0.7, 10.419], [7.319, 8.396, 7.436], [7.532, 3.642, 2.143], [10.592, 9.074, 5.962], [1.135, 2.629, 0.102], [5.398, 1.642, 1.664], [10.47, 10.406, 3.299], [2.056, 7.069, 10.33], [0.504, 1.44, 5.436], [5.977, 1.377, 4.3], [5.061, 9.95, 2.936], [9.561, 9.161, 8.617], [8.286, 8.747, 4.866], [1.398, 7.573, 4.332], [2.047, 4.806, 8.972], [8.427, 0.562, 5.235], [7.529, 9.374, 2.108], [0.698, 5.263, 3.124], [8.452, 3.466, 7.512], [3.573, 6.246, 4.125], [3.703, 3.16, 10.371], [5.927, 10.256, 6.15], [2.389, 1.521, 2.105], [1.742, 9.401, 8.23], [2.775, 8.388, 1.912], [9.279, 6.581, 4.089], [8.653, 5.844, 1.253], [3.399, 7.306, 7.822], [2.191, 2.082, 8.031], [7.963, 1.16, 2.719], [5.581, 5.051, 0.919], [3.715, 1.45, 5.571], [1.493, 6.362, 6.692], [8.975, 3.153, 10.482], [4.706, 9.228, 8.297], [0.448, 4.147, 6.021], [7.795, 0.459, 7.835], [5.917, 2.999, 6.621], [10.063, 6.459, 9.031], [1.862, 10.045, 0.031], [6.916, 5.547, 3.73], [0.157, 8.239, 1.985], [2.226, 3.395, 3.988], [5.18, 7.353, 2.382], [4.794, 10.132, 10.576], [4.647, 7.455, 10.424]], "Zr": [[3.965, 1.288, 3.483], [5.804, 8.737, 1.15], [9.724, 1.621, 4.121], [1.518, 10.179, 2.077], [8.781, 9.785, 6.642], [4.045, 5.532, 10.379], [1.741, 3.58, 2.032], [9.056, 4.866, 2.954], [7.487, 4.586, 0.299], [5.0, 5.287, 2.979], [6.426, 4.593, 7.541], [2.018, 2.533, 6.133]]}}, "structure_relaxed_by_dft": {"cubic_cell_side_angstrom": 10.618, "positions_angstrom": {"Al": [[0.836, 5.832, 9.734], [6.51, 2.387, 2.871], [9.335, 4.267, 6.214], [5.317, 1.344, 6.443], [3.026, 5.525, 7.565], [2.21, 3.03, 9.419], [8.192, 0.169, 1.26], [10.175, 2.24, 0.675]], "Hf": [[3.823, 8.357, 3.677], [6.796, 10.145, 4.127], [1.774, 5.354, 4.904], [6.392, 10.045, 8.854], [5.09, 8.17, 6.667], [8.346, 7.373, 8.951], [3.236, 8.753, 9.637], [7.41, 6.82, 5.101], [1.754, 8.265, 6.522], [0.321, 10.376, 9.335], [8.295, 2.096, 8.849], [10.189, 8.42, 3.959], [1.49, 6.741, 1.787], [5.168, 1.801, 10.319]], "O": [[4.924, 3.364, 3.324], [8.924, 3.547, 4.614], [7.183, 8.56, 10.159], [5.842, 8.196, 4.695], [0.694, 5.15, 0.71], [5.243, 1.107, 8.38], [6.524, 3.17, 9.533], [7.217, 5.765, 9.214], [9.889, 0.45, 0.628], [3.066, 4.386, 6.233], [3.1, 5.219, 1.682], [2.696, 10.188, 3.678], [10.33, 2.855, 2.342], [8.329, 5.73, 6.537], [10.162, 1.372, 8.637], [4.568, 5.03, 8.483], [3.466, 8.764, 5.664], [5.812, 6.264, 6.414], [7.25, 0.704, 10.404], [7.304, 8.393, 7.437], [7.53, 3.64, 2.144], [10.578, 9.064, 5.962], [1.129, 2.6, 0.089], [5.399, 1.636, 1.671], [10.458, 10.404, 3.299], [2.048, 7.051, 10.319], [0.499, 1.429, 5.447], [5.981, 1.381, 4.314], [5.052, 9.948, 2.945], [9.541, 9.169, 8.627], [8.277, 8.747, 4.863], [1.399, 7.575, 4.351], [2.052, 4.787, 8.962], [8.417, 0.568, 5.225], [7.521, 9.37, 2.118], [0.697, 5.271, 3.115], [8.45, 3.483, 7.513], [3.561, 6.244, 4.115], [3.691, 3.155, 10.377], [5.925, 10.242, 6.148], [2.39, 1.517, 2.102], [1.735, 9.378, 8.22], [2.777, 8.374, 1.904], [9.276, 6.582, 4.101], [8.648, 5.848, 1.246], [3.405, 7.29, 7.818], [2.198, 2.049, 8.029], [7.951, 1.164, 2.714], [5.573, 5.049, 0.915], [3.714, 1.444, 5.56], [1.501, 6.34, 6.697], [8.971, 3.146, 10.469], [4.691, 9.23, 8.288], [0.448, 4.137, 6.015], [7.769, 0.472, 7.815], [5.919, 2.996, 6.611], [10.054, 6.458, 9.028], [1.863, 10.034, 0.03], [6.919, 5.546, 3.723], [0.167, 8.229, 1.999], [2.214, 3.394, 3.982], [5.185, 7.347, 2.384], [4.778, 10.14, 10.564], [4.634, 7.46, 10.423]], "Zr": [[3.965, 1.279, 3.474], [5.784, 8.744, 1.152], [9.714, 1.63, 4.12], [1.513, 10.162, 2.074], [8.773, 9.792, 6.641], [4.035, 5.534, 10.368], [1.755, 3.569, 2.015], [9.062, 4.879, 2.948], [7.481, 4.574, 0.295], [5.004, 5.285, 2.973], [6.424, 4.591, 7.539], [2.022, 2.526, 6.128]]}}, "run_times": ["melt and quench on the learned potential PET-MAD-S 1.6 (with VASP's single points, to correct its pressure), 6 runs (98 to 103 atoms): 7,278 to 8,952 s each on 4 vCPUs (AMD EPYC).", "r²SCAN+rVV10 relaxation in VASP, 6 runs (98 to 103 atoms): 298 to 648 s each on 16 vCPUs (AMD EPYC, Intel Xeon).", "r²SCAN response to a field in VASP, 4 runs (98 to 101 atoms): 1,579 to 8,934 s each on 16 vCPUs (AMD EPYC).", "r²SCAN+rVV10 force constants in VASP, 4 runs (98 to 101 atoms): 487 to 763 s each on 16 vCPUs (AMD EPYC).", "r²SCAN+rVV10 elastic constants in VASP, 5 runs (98 to 103 atoms): 672 to 2,338 s each on 16 vCPUs (AMD EPYC, Intel Xeon).", "HSE06 levels in VASP, 4 runs (98 to 101 atoms): 197 to 285 s each on 16 vCPUs (AMD EPYC).", "r²SCAN optical spectrum in VASP, 4 runs (98 to 101 atoms): 592 to 653 s each on 16 vCPUs (AMD EPYC, Intel Xeon).", "r²SCAN+rVV10 elastic constants in VASP, with no result: 1,255 s on 16 vCPUs (AMD EPYC)."]}